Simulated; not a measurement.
{"formula": "Sc5Ge3C", "space_group": "P6_3/mcm", "property": "electric field gradients and quadrupole couplings", "method": {"name": "r²SCAN", "program": "dft", "known_error": "In our tests on 74 crystals, none a known magnet or with a U, 83 quadrupole couplings lay typically 10% from the measured ones, but small ones can be far off, and in four salts with nearly degenerate d orbitals Fe's Mössbauer splittings were mostly 1.6 to 3 times too large."}, "notes": ["The gradients are for atoms at rest. Vzz is the tensor's principal value of largest size. A coupling is the size of eQVzz/h, for the isotope's tabulated quadrupole moment Q (Stone, IAEA, INDC(NDS)-0833, 2021). A site's number counts its element's sites in the structure's order.", "The gradients are those of the magnetic state, whose order, uneven filling of the orbitals or slight distortion can give a site a gradient or an asymmetry that the structure's symmetry forbids. Where it makes a site's atoms differ, the largest is given. An NQR line leaves out the hyperfine field of that order, which would split it."], "caution": "Some of these results are doubtful; see the notes after them.", "structure": {"cell": {"a": 7.959, "c": 5.944}, "sites": [["Sc", "4d", "1/3", "2/3", 0], ["Sc", "6g", 0.2183, 0, 0.25], ["Ge", "6g", 0.5904, 0, 0.25], ["C", "2b", 0, 0, 0]], "relaxed_in": "r²SCAN", "starting_structure": "a guess, made by putting other elements into another crystal's structure, and relaxing or resizing it with learned potentials"}, "values": {"sites": {"Sc1": {"Vzz_1e21_V_per_m2": -0.92, "asymmetry": 0.0, "Vzz_axis": "along c (towards a neighbouring Sc)", "isotope": "45Sc", "quadrupole_coupling_size_MHz": 4.87, "highest_NQR_line_MHz": 1.04}, "Sc2": {"Vzz_1e21_V_per_m2": -3.06, "asymmetry": 0.47, "Vzz_axis": "at right angles to c", "isotope": "45Sc", "quadrupole_coupling_size_MHz": 16.3, "highest_NQR_line_MHz": 3.41}, "Ge": {"Vzz_1e21_V_per_m2": 10.8, "asymmetry": 0.5, "isotope": "73Ge", "quadrupole_coupling_size_MHz": 51.1, "highest_NQR_line_MHz": 8.35}, "C": {"Vzz_1e21_V_per_m2": -0.75, "asymmetry": 0.0}}}, "ground_state": {"method": "r²SCAN", "program": "dft", "energy_above_hull_meV_per_atom": 4, "magnetic_order": "ferromagnetic", "kind_of_order_is_decided_in_this_method": false}, "notes_on_the_results": {"notes": ["At Ge and C, a coarser mesh of k-points may change the gradient by up to a quarter, or by 0.04 × 10²¹ V/m² where it is small.", "The remaining notes are on the crystal's structure and ground state.", "The magnetic order is undecided, since the lowest states are too close to rank with confidence. DFT often gives a metal weak moments that the real one lacks, so this one's may not be real."]}, "run_times": {"this_property": ["r²SCAN single point with electric field gradients, 2 runs (18 atoms, spin-polarised): 41 s (441 k-points) and 63 s (704 k-points) on 16 vCPUs (AMD EPYC)."]}}